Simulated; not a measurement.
{"formula": "FrSn2Cl5", "space_group": "I4/mcm", "property": "relaxed structure and formation energy", "method": {"name": "r²SCAN+rVV10", "program": "dft", "known_error": "On compounds with a large volume per atom in our tests, it missed measured formation enthalpies by 0.06 eV per atom and volumes by 1.7% on average."}, "notes": ["A learned potential took the relaxation's first steps, and DFT finished it. No distortion of lower symmetry was looked for, except any that an order of spins or orbitals brings, so the crystal may be unstable against one.", "The values with spin–orbit coupling rest on a further run, with no atom moved. All the others leave it out.", "The hull is built from a list of measured and predicted phases of these elements, in the same method. Most of those were relaxed by a learned potential and then loosely by DFT, which in a few left the potential's cell as it was.", "A label such as Cl1 counts that element's sites, in the structure's order.", "Rough estimates, from structures that learned potentials relaxed, put some other structures of this formula higher, and DFT didn't calculate them.", "Nearly all the compounds of Fr from which the hull is built are copies of like elements' compounds, so a missing competing phase is likelier than usual.", "Francium has no stable isotope, so this crystal is radioactive.", "The gap of a halide in r²SCAN+rVV10 is typically 25 to 35% too narrow, by our tests."], "structure": {"cell": {"a": 8.096, "c": 15.142}, "sites": [["Fr", "4a", 0, 0, 0.25], ["Sn", "8h", 0.1808, 0.6808, 0], ["Cl", "4c", 0, 0, 0], ["Cl", "16l", 0.1626, 0.6626, 0.3773]], "relaxed_in": "r²SCAN+rVV10", "before_relaxation": {"source": "a guess, made by putting other elements into another crystal's structure, with its cell estimated from like compounds, by learned potentials and a fit to DFT's volumes", "space_group": "I4/mcm", "cell": {"a": 8.235, "c": 15.335}, "sites": [["Fr", "4a", 0, 0, 0.25], ["Sn", "8h", 0.1827, 0.6827, 0], ["Cl", "4c", 0, 0, 0], ["Cl", "16l", 0.1659, 0.6659, 0.3767]]}}, "values": {"formation_energy_eV_per_atom": -1.526, "energy_above_hull_meV_per_atom": 0, "band_gap_eV": 3.28, "gap_is_direct": false, "least_direct_gap_eV": 3.38, "density_g_per_cm3": 4.27, "volume_Å3_per_atom": 31.01, "magnetic_order": "none", "formation_energy_with_spin_orbit_eV_per_atom": -1.519, "band_gap_with_spin_orbit_eV": 3.23, "least_direct_gap_with_spin_orbit_eV": 3.3, "dimensions_of_bonding": 3, "is_polar": false, "nearest_neighbours_Å": {"Sn–Cl": 2.58, "Fr–Cl": 3.59}, "neighbours": {"Fr": "10 Cl (8 at 3.59 and 2 at 3.79 Å)", "Sn": "4 Cl (2 at 2.58 and 2 at 2.97 Å, the nearest two 92° apart) [SnCl₄, all to one side, with angles of 79, 92 and 149°; 4 more Cl at 3.35 Å]", "Cl1": "4 Sn at 2.97 Å and 2 Fr at 3.79 Å", "Cl2": "1 Sn at 2.58 Å and 2 Fr at 3.59 Å"}, "lowest_mixture_of_other_formulas": [{"formula": "FrSnCl3", "space_group": "P2_1/c", "share_of_atoms": 0.625, "formation_energy_eV_per_atom": -1.695, "structure_is_by_analogy": true}, {"formula": "SnCl2", "space_group": "Pnma", "share_of_atoms": 0.375, "formation_energy_eV_per_atom": -1.218, "structure_is_from": "the Materials Project"}], "energy_above_that_mixture_meV_per_atom": -10}, "notes_on_the_results": {"notes": ["Through its 4 Cl, Sn shares corners with 6 Sn (Sn–Cl–Sn 90 to 180°). That count leaves out Fr.", "The formation energy is relative to bcc Fr (a calculated form, as the solid has never been made), grey Sn and Cl₂ molecules.", "The relaxed crystal is itself among the listed phases, one built by analogy with a form of CsSn₂Cl₅.", "No moments survive from a start with parallel spins.", "The band gap is indirect, from a point near k = (0.3, 0.3, 1) to the zone-boundary point k = (0, 0, 1). The least direct gap lies at Γ. Here k is in the reciprocal axes of the conventional cell."]}, "run_times": {"relaxation_and_ground_state": ["The learned potential PET-MAD, first guess at the structure, which DFT may not use (16 atoms): 13 s on 4 vCPUs (Intel Xeon).", "r²SCAN+rVV10 single point, 3 runs (16 atoms): from 77 s (16 k-points) to 2.3 min (16 k-points, spin-polarised) on 4 vCPUs (Intel Xeon), summing to 5.2 min.", "r²SCAN+rVV10 relaxation (16 atoms, 16 k-points, 6 steps): 5.6 min on 4 vCPUs (Intel Xeon).", "r²SCAN+rVV10 single point with band energies, 2 runs (16 atoms, 16 k-points): 19 s (bands at 39 k-points) and 36 s (bands at 32 k-points) on 16 vCPUs (Intel Xeon).", "r²SCAN+rVV10+SOC single point with band energies (16 atoms, 16 k-points, bands at 9 k-points): 78 s on 16 vCPUs (Intel Xeon).", "Together these used 79 vCPU-minutes."]}}